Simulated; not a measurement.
{"material": "amorphous Hf₇₄Al₁₇Si₉ oxide", "nominal_atomic_percent": {"Al": 5.83, "Hf": 25.39, "O": 65.69, "Si": 3.09}, "how_its_cells_were_made": "The learned potential PET-MAD-S 1.6 cooled 6 melts of about 101 atoms (starting temperature 3900 to 4400 K) at 86 to 97 K/ps, with its pressure corrected to DFT's, to 45% of their starting temperature, and then to 300 K in a few ps. VASP, in r²SCAN+rVV10 without spin, then relaxed each glass's atoms and volume at 0 K. Springs kept the hot anions from pairing. So fast a quench leaves more disorder than a real glass has, and the composition may really crystallise or unmix.", "cell": "Number 6 of 6. One cell's values scatter about the glass's.", "atoms_in_the_cell": {"Al": 6, "Hf": 26, "O": 67, "Si": 3}, "structure": {"method": "A learned potential's quench, last relaxed in r²SCAN+rVV10 by our DFT code.", "cubic_cell_side_angstrom": 10.697, "positions_angstrom": {"Al": [[5.07, 0.61, 0.06], [2.79, 9.48, 10.1], [10.2, 0.46, 5.99], [6.34, 8.1, 3.97], [1.09, 9.36, 4.82], [3.67, 9.71, 4.59]], "Hf": [[7.28, 6.05, 9.21], [1.47, 7.64, 1.98], [1.46, 2.14, 0.56], [10.13, 4.25, 1.65], [7.65, 6.91, 1.53], [4.69, 8.37, 1.37], [2.2, 5.71, 4.89], [9.74, 3.53, 5.06], [10.36, 5.98, 7.17], [4.11, 2.95, 5.84], [10.08, 8.52, 9.97], [7.7, 2.92, 0.23], [4.95, 5.23, 1.17], [1.68, 1.93, 3.8], [6.8, 0.76, 5.16], [4.8, 0.24, 7.58], [8.36, 0.27, 8.41], [7.65, 8.27, 6.79], [1.64, 0.78, 8.31], [10.09, 3.19, 8.89], [1.86, 8.32, 7.56], [5.51, 5.77, 6.44], [9.53, 6.8, 4.12], [4.78, 3.55, 8.95], [6.95, 3.71, 3.53], [1.93, 5.81, 9.98]], "O": [[2.71, 2.52, 2.1], [2.19, 10.55, 4.03], [8.04, 7.85, 3.26], [4.53, 0.94, 1.63], [6.05, 1.74, 3.49], [6.83, 9.05, 1.23], [2.71, 9.05, 1.22], [8.2, 2.17, 9.1], [7.04, 9.43, 5.04], [0.74, 9.98, 6.53], [7.0, 5.02, 1.85], [3.15, 9.92, 8.16], [0.59, 7.92, 3.88], [3.48, 6.69, 1.11], [0.3, 1.9, 5.38], [4.93, 3.68, 2.55], [6.0, 6.64, 0.06], [3.14, 1.63, 7.15], [3.95, 4.35, 7.28], [0.19, 7.51, 8.4], [10.57, 9.15, 1.61], [8.64, 4.54, 10.1], [2.39, 3.7, 4.96], [8.97, 9.07, 8.23], [6.68, 6.98, 5.34], [5.73, 6.97, 2.55], [4.96, 1.53, 9.26], [6.84, 0.89, 0.41], [10.11, 2.56, 0.24], [8.62, 0.1, 2.26], [6.28, 4.61, 8.19], [1.67, 6.49, 6.75], [8.53, 7.29, 10.43], [5.9, 3.69, 10.66], [3.65, 4.65, 10.17], [4.81, 10.46, 5.66], [1.19, 4.33, 0.66], [6.61, 10.12, 7.83], [10.29, 10.32, 4.2], [8.11, 2.41, 4.74], [2.76, 7.62, 9.27], [0.05, 5.4, 5.18], [6.16, 7.25, 7.86], [4.63, 9.65, 10.38], [5.73, 4.13, 5.18], [0.69, 7.07, 0.26], [9.61, 6.14, 2.08], [9.44, 7.68, 5.88], [9.66, 3.94, 7.04], [2.5, 0.68, 10.29], [8.83, 10.21, 10.41], [8.5, 0.42, 6.35], [8.48, 6.41, 7.71], [1.94, 5.99, 3.0], [2.62, 8.62, 5.55], [3.74, 1.77, 4.18], [0.5, 4.98, 8.81], [8.44, 4.95, 4.26], [0.2, 3.44, 3.28], [4.76, 9.02, 3.38], [1.36, 2.58, 9.19], [10.32, 1.16, 7.95], [1.04, 9.67, 9.36], [5.77, 1.85, 6.59], [8.43, 3.05, 2.07], [4.02, 6.29, 5.33], [0.55, 0.99, 2.15]], "Si": [[4.47, 2.09, 2.73], [7.77, 10.34, 0.96], [10.2, 10.46, 2.54]]}}, "density": {"method": "The volume that VASP's r²SCAN+rVV10 gave after the learned potential's quench.", "known_error": "It was 4% from the measured density (root mean square) in 45 oxide glasses and dense films.", "g_per_cm3": 8.08}, "thermal_conductivity": {"method": "Calculated by the harmonic theory of Allen and Feldman, in r²SCAN+rVV10 without spin, by our plane-wave PAW DFT code. That relaxed the cell's atoms again at its volume, to 0.003 eV/Å, and found its force constants by perturbation theory, at 500 eV and Γ. They were interpolated to 4×4×4 wavevectors, with the long-ranged forces of the Born charges. A mode's diffusivity sums its couplings to the others by the heat flux, and we gave that sum's delta function a Gaussian's standard deviation of 1.2 meV, which is four spacings of the lower half of the modes. The modes have Bose–Einstein statistics, and the structure is frozen at every temperature. Anharmonicity, the long free paths of sound waves, any electrons' heat and a film's interfaces are left out.", "known_error": "It usually reads low, and it failed its check on films. For about 55 bulk oxide glasses at room temperature, it gave a median 0.8 of the measured value, and 0.65 to 1.1 for eight in ten. About a quarter of those were measured as diffusivities, which we multiplied by our own heat capacities. For 19 oxide and nitride films the median was 0.8 too, but that range was 0.5 to 1.6, and it predicted the changes between one laboratory's films no better than assuming none. In–Zn and In–Ga–Zn oxides read 0.45 to 0.75, and no oxide of Hf or Zr could be checked. Other temperatures are nearly unchecked, and the cold values can be much lower still, as Si₃N₄'s was at 100 K.", "at_300_k_w_per_m_k": 0.819, "along_x_y_and_z_at_300_k_w_per_m_k": [0.837, 0.764, 0.854], "by_temperature_w_per_m_k": {"100 K": 0.378, "150 K": 0.535, "200 K": 0.659, "250 K": 0.751, "300 K": 0.819, "400 K": 0.905, "500 K": 0.954, "600 K": 0.983}}, "dielectric_response": {"method": "Perturbation theory in r²SCAN+rVV10 by our DFT code, on a shifted 2×2×2 mesh, with the ions' part from the harmonic modes at Γ. One soft mode can dominate that part in a cell.", "known_error": "These weren't themselves checked against measurements. In 356 oxide cells both constants were a median 2% above those of a method in VASP, whose static constant erred by about 25% against measured oxides. That one was 1.6 to 1.8 times too high for five of nine films with much La or Zr, and only 0.4 to 0.6 of the four highest measured constants, those of Nb₂O₅, SrTa₂O₆, LaLuO₃ and a bismuth borate.", "electronic_dielectric_constant": 3.98, "static_dielectric_constant": 16.0, "mean_born_charges_e": {"Al": 3.07, "Hf": 4.87, "O": -2.33, "Si": 3.69}}, "run_times": ["r²SCAN+rVV10 relaxation, perturbation theory with a field and Allen–Feldman sums in our DFT code (102 atoms): 799 s on 16 vCPUs (AMD EPYC)."]}